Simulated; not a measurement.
{"formula": "ScAu2Sb", "space_group": "P4/mmm", "property": "Mössbauer parameters", "of": {"nucleus": "121Sb"}, "method": {"name": "r²SCAN", "program": "dft", "known_error": "In our tests its isomer shifts missed 16 measured ones by 0.5 mm/s on average, and its quadrupole couplings missed 83 measured ones of various elements, three of them Sb's, by 10% in the median."}, "notes": ["The parameters are for atoms at rest. Velocities are for the γ ray of 37.13 keV. The coupling is eQVzz, for the ground level's tabulated quadrupole moment Q of −543 mb (Stone, IAEA, INDC(NDS)-0833, 2021).", "The isomer shift is against InSb, from the density at the nucleus by a straight line that is fitted to the measured shifts of 16 sites. In our tests that line put InSb itself at +0.47 mm/s, and not at zero. How well it ranks similar crystals hasn't been tested.", "Spin–orbit coupling is left out, which can move the gradients at and beside Au and Sb. In our tests it moved some heavy elements' by next to nothing, and Bi's in Bi₂Se₃ by over half."], "structure": {"cell": {"a": 4.142, "c": 4.634}, "sites": [["Sc", "1a", 0, 0, 0], ["Au", "2e", 0, 0.5, 0.5], ["Sb", "1c", 0.5, 0.5, 0]], "relaxed_in": "r²SCAN", "starting_structure": "a calculated one from the Alexandria database"}, "values": {"sites": {"Sb": {"isomer_shift_mm_per_s": -0.83, "quadrupole_coupling_mm_per_s": -18.45, "Vzz_1e21_V_per_m2": 42.1, "asymmetry": 0, "Vzz_axis": "along c"}}}, "ground_state": {"method": "r²SCAN", "program": "dft", "energy_above_hull_meV_per_atom": 129, "magnetic_order": "none"}, "notes_on_the_results": {"notes": ["By Löwdin's projections, Sb's valence shell holds 1.69 s and 3.75 p electrons, of which the p orbital along the axis of Vzz holds 1.07 electrons, and the two across it 1.34 each on average. These counts move charge from anions to cations, so they compare only between sites with like neighbours, and to about 0.03 electron. In our tests such counts followed large changes of a gradient, but not always those of about 10%. In a few test crystals an s electron was worth about −19 mm/s of shift, and a p electron +1."]}, "run_times": {"this_property": ["r²SCAN single point with electric field gradients (4 atoms, 12,274 k-points): 15 s on 16 vCPUs (AMD EPYC).", "r²SCAN single point with electric field gradients (4 atoms, 4,704 k-points): 25 s on 4 vCPUs (AMD EPYC).", "r²SCAN single point (4 atoms, 2,592 k-points): 18 s on 4 vCPUs (AMD EPYC).", "Together these used 6.9 vCPU-minutes."]}}